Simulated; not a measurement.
{"formula": "CsAlSiO4", "space_group": "Pna2_1", "property": "infrared spectrum", "method": {"name": "r²SCAN, from the harmonic vibrations at Γ and the Born charges", "program": "dft", "known_error": "In our tests of r²SCAN on 200 measured infrared and Raman lines of 41 crystals, half of the frequencies were within 1.6% and nine in ten within 7%, soft ones worst, but no intensity was compared with a measurement."}, "notes": ["By symmetry, the optical modes are 21A2, seen in Raman spectra alone; and 20A1 + 20B1 + 20B2, seen in both Raman and infrared spectra.", "Only a few kinds of bond are examined in naming a mode's motion, so it may also stretch others.", "The lines are at their harmonic, transverse frequencies. Stability away from Γ wasn't calculated. Intensities are areas, averaged over directions and for a mole of the formula as it's written. A relative one has the largest as 100, and is null where symmetry forbids the line. Brackets give the direction of the field that is absorbed. Only the main shares of the kinetic energy are given.", "The remaining notes are on the crystal's structure and ground state.", "The gap in r²SCAN is typically 20 to 30% too narrow, by our tests."], "structure": {"cell": {"a": 8.938, "b": 9.445, "c": 5.435}, "sites": [["Cs", "4a", 0.0007, 0.2017, 0], ["Al", "4a", 0.1833, 0.5842, -0.0087], ["Si", "4a", 0.19, 0.4154, 0.491], ["O", "4a", 0.0099, 0.4116, 0.4908], ["O", "4a", 0.2483, 1.0132, 0.7661], ["O", "4a", 0.2474, 0.7563, 0.9552], ["O", "4a", 0.2481, 0.9808, 0.2486]], "relaxed_in": "r²SCAN", "starting_structure": "a measured one from the Crystallography Open Database"}, "values": {"infrared_active_lines": 60, "strongest_line_cm-1": 961, "its_intensity_km_per_mol": 982, "total_intensity_km_per_mol": 4442, "highest_polar_longitudinal_frequency_cm-1": 1163, "lines": [{"frequency_cm-1": 45, "symmetry": "A1 (∥ c)", "relative_intensity": 0, "raman_active": true, "kinetic_energy": "Cs 49%, O 35%"}, {"frequency_cm-1": 45, "symmetry": "A2", "relative_intensity": null, "raman_active": true, "kinetic_energy": "Cs 54%, O 40%"}, {"frequency_cm-1": 49, "symmetry": "B1 (∥ a)", "relative_intensity": 0, "raman_active": true, "kinetic_energy": "Cs 100%"}, {"frequency_cm-1": 53, "symmetry": "B2 (∥ b)", "relative_intensity": 0, "raman_active": true, "kinetic_energy": "Cs 95%"}, {"frequency_cm-1": 56, "symmetry": "A2", "relative_intensity": null, "raman_active": true, "kinetic_energy": "Cs 56%, O 37%"}, {"frequency_cm-1": 57, "symmetry": "A1 (∥ c)", "relative_intensity": 0, "raman_active": true, "kinetic_energy": "Cs 93%"}, {"frequency_cm-1": 58, "symmetry": "B1 (∥ a)", "relative_intensity": 0, "raman_active": true, "kinetic_energy": "Cs 98%"}, {"frequency_cm-1": 60, "symmetry": "B2 (∥ b)", "relative_intensity": 0, "raman_active": true, "kinetic_energy": "Cs 77%, O 20%"}, {"frequency_cm-1": 62, "symmetry": "A1 (∥ c)", "relative_intensity": 0, "raman_active": true, "kinetic_energy": "Cs 51%, O 33%"}, {"frequency_cm-1": 64, "symmetry": "A2", "relative_intensity": null, "raman_active": true, "kinetic_energy": "Cs 98%"}, {"frequency_cm-1": 70, "symmetry": "A2", "relative_intensity": null, "raman_active": true, "kinetic_energy": "Cs 68%, O 28%"}, {"frequency_cm-1": 72, "symmetry": "B1 (∥ a)", "relative_intensity": 3, "raman_active": true, "kinetic_energy": "O 41%, Cs 37%"}, {"frequency_cm-1": 75, "symmetry": "A1 (∥ c)", "relative_intensity": 3, "raman_active": true, "kinetic_energy": "Cs 42%, O 40%"}, {"frequency_cm-1": 78, "symmetry": "A2", "relative_intensity": null, "raman_active": true, "kinetic_energy": "O 56%, Cs 23%"}, {"frequency_cm-1": 81, "symmetry": "B2 (∥ b)", "relative_intensity": 4, "raman_active": true, "kinetic_energy": "Cs 50%, O 30%"}, {"frequency_cm-1": 100, "symmetry": "A1 (∥ c)", "relative_intensity": 0, "raman_active": true, "kinetic_energy": "O 85%"}, {"frequency_cm-1": 103, "symmetry": "B2 (∥ b)", "relative_intensity": 0, "raman_active": true, "kinetic_energy": "O 80%, Cs 19%"}, {"frequency_cm-1": 106, "symmetry": "B1 (∥ a)", "relative_intensity": 0, "raman_active": true, "kinetic_energy": "O 68%"}, {"frequency_cm-1": 113, "symmetry": "B2 (∥ b)", "relative_intensity": 0, "raman_active": true, "kinetic_energy": "O 58%, Si 21%, Al 20%"}, {"frequency_cm-1": 126, "symmetry": "B2 (∥ b)", "relative_intensity": 0, "raman_active": true, "kinetic_energy": "O 95%"}, {"frequency_cm-1": 140, "symmetry": "B1 (∥ a)", "relative_intensity": 0, "raman_active": true, "kinetic_energy": "O 90%"}, {"frequency_cm-1": 149, "symmetry": "B2 (∥ b)", "relative_intensity": 0, "raman_active": true, "kinetic_energy": "O 92%"}, {"frequency_cm-1": 162, "symmetry": "B2 (∥ b)", "relative_intensity": 0, "raman_active": true, "kinetic_energy": "O 55%, Si 22%, Al 20%"}, {"frequency_cm-1": 189, "symmetry": "A1 (∥ c)", "relative_intensity": 0, "raman_active": true, "kinetic_energy": "O 62%, Si 20%, Al 18%"}, {"frequency_cm-1": 196, "symmetry": "A2", "relative_intensity": null, "raman_active": true, "kinetic_energy": "O 94%"}, {"frequency_cm-1": 220, "symmetry": "A1 (∥ c)", "relative_intensity": 0, "raman_active": true, "kinetic_energy": "O 82%"}, {"frequency_cm-1": 222, "symmetry": "B1 (∥ a)", "relative_intensity": 0, "raman_active": true, "kinetic_energy": "O 89%"}, {"frequency_cm-1": 231, "symmetry": "A1 (∥ c)", "relative_intensity": 2, "raman_active": true, "kinetic_energy": "O 96%"}, {"frequency_cm-1": 253, "symmetry": "B1 (∥ a)", "relative_intensity": 0, "raman_active": true, "kinetic_energy": "O 94%"}, {"frequency_cm-1": 255, "symmetry": "A2", "relative_intensity": null, "raman_active": true, "kinetic_energy": "O 74%, Si 22%"}, {"frequency_cm-1": 269, "symmetry": "A2", "relative_intensity": null, "raman_active": true, "kinetic_energy": "O 86%"}, {"frequency_cm-1": 286, "symmetry": "B1 (∥ a)", "relative_intensity": 2, "raman_active": true, "kinetic_energy": "O 74%, Si 18%"}, {"frequency_cm-1": 310, "symmetry": "A2", "relative_intensity": null, "raman_active": true, "kinetic_energy": "O 70%, Al 22%"}, {"frequency_cm-1": 323, "symmetry": "B1 (∥ a)", "relative_intensity": 0, "raman_active": true, "kinetic_energy": "O 88%"}, {"frequency_cm-1": 328, "symmetry": "A2", "relative_intensity": null, "raman_active": true, "kinetic_energy": "O 78%, Al 22%"}, {"frequency_cm-1": 341, "symmetry": "B1 (∥ a)", "relative_intensity": 1, "raman_active": true, "kinetic_energy": "O 68%, Al 25%"}, {"frequency_cm-1": 344, "symmetry": "A1 (∥ c)", "relative_intensity": 3, "raman_active": true, "kinetic_energy": "O 86%"}, {"frequency_cm-1": 351, "symmetry": "A2", "relative_intensity": null, "raman_active": true, "kinetic_energy": "O 49%, Al 32%, Si 18%"}, {"frequency_cm-1": 354, "symmetry": "B2 (∥ b)", "relative_intensity": 0, "raman_active": true, "kinetic_energy": "O 95%"}, {"frequency_cm-1": 373, "symmetry": "A1 (∥ c)", "relative_intensity": 1, "raman_active": true, "kinetic_energy": "O 66%, Al 21%"}, {"frequency_cm-1": 377, "symmetry": "B1 (∥ a)", "relative_intensity": 9, "raman_active": true, "kinetic_energy": "Al 50%, O 37%"}, {"frequency_cm-1": 382, "symmetry": "A2", "relative_intensity": null, "raman_active": true, "kinetic_energy": "O 78%"}, {"frequency_cm-1": 384, "symmetry": "A1 (∥ c)", "relative_intensity": 3, "raman_active": true, "kinetic_energy": "O 71%, Al 27%"}, {"frequency_cm-1": 390, "symmetry": "B2 (∥ b)", "relative_intensity": 3, "raman_active": true, "kinetic_energy": "O 75%, Al 21%"}, {"frequency_cm-1": 408, "symmetry": "A2", "relative_intensity": null, "raman_active": true, "kinetic_energy": "O 75%"}, {"frequency_cm-1": 420, "symmetry": "B2 (∥ b)", "relative_intensity": 31, "raman_active": true, "kinetic_energy": "O 65%, Al 26%"}, {"frequency_cm-1": 423, "symmetry": "A1 (∥ c)", "relative_intensity": 1, "raman_active": true, "kinetic_energy": "O 67%, Al 20%"}, {"frequency_cm-1": 426, "symmetry": "A1 (∥ c)", "relative_intensity": 31, "raman_active": true, "kinetic_energy": "O 74%"}, {"frequency_cm-1": 442, "symmetry": "A2", "relative_intensity": null, "raman_active": true, "kinetic_energy": "O 47%, Al 41%"}, {"frequency_cm-1": 442, "symmetry": "B1 (∥ a)", "relative_intensity": 0, "raman_active": true, "kinetic_energy": "O 93%"}, {"frequency_cm-1": 448, "symmetry": "B2 (∥ b)", "relative_intensity": 7, "raman_active": true, "kinetic_energy": "O 86%"}, {"frequency_cm-1": 528, "symmetry": "B2 (∥ b)", "relative_intensity": 1, "raman_active": true, "kinetic_energy": "O 50%, Al 44%"}, {"frequency_cm-1": 542, "symmetry": "B1 (∥ a)", "relative_intensity": 11, "raman_active": true, "kinetic_energy": "Al 57%, O 34%"}, {"frequency_cm-1": 589, "symmetry": "A2", "relative_intensity": null, "raman_active": true, "kinetic_energy": "Si 39%, O 31%, Al 30%"}, {"frequency_cm-1": 594, "symmetry": "B1 (∥ a)", "relative_intensity": 27, "raman_active": true, "kinetic_energy": "O 57%, Si 37%"}, {"frequency_cm-1": 600, "symmetry": "B2 (∥ b)", "relative_intensity": 0, "raman_active": true, "kinetic_energy": "Si 50%, O 28%, Al 22%"}, {"frequency_cm-1": 663, "symmetry": "B1 (∥ a)", "relative_intensity": 0, "raman_active": true, "kinetic_energy": "Si 44%, Al 41%, O 16%"}, {"frequency_cm-1": 663, "symmetry": "A1 (∥ c)", "relative_intensity": 0, "raman_active": true, "kinetic_energy": "Al 47%, Si 41%"}, {"frequency_cm-1": 667, "symmetry": "B2 (∥ b)", "relative_intensity": 1, "raman_active": true, "kinetic_energy": "Al 44%, Si 39%, O 17%"}, {"frequency_cm-1": 673, "symmetry": "A1 (∥ c)", "relative_intensity": 3, "raman_active": true, "kinetic_energy": "Al 47%, Si 33%, O 19%"}, {"frequency_cm-1": 676, "symmetry": "B2 (∥ b)", "relative_intensity": 1, "raman_active": true, "kinetic_energy": "Al 47%, Si 32%, O 20%"}, {"frequency_cm-1": 678, "symmetry": "A2", "relative_intensity": null, "raman_active": true, "kinetic_energy": "Al 47%, Si 31%, O 22%"}, {"frequency_cm-1": 682, "symmetry": "B1 (∥ a)", "relative_intensity": 0, "raman_active": true, "kinetic_energy": "Al 46%, Si 30%, O 24%"}, {"frequency_cm-1": 722, "symmetry": "A1 (∥ c)", "relative_intensity": 0, "raman_active": true, "kinetic_energy": "Al 38%, Si 34%, O 28%"}, {"frequency_cm-1": 751, "symmetry": "A2", "relative_intensity": null, "raman_active": true, "kinetic_energy": "Al 38%, O 33%, Si 29%"}, {"frequency_cm-1": 961, "symmetry": "B1 (∥ a)", "relative_intensity": 0, "raman_active": true, "kinetic_energy": "O 68%, Si 29%", "motion": "stretches Si–O"}, {"frequency_cm-1": 961, "symmetry": "B2 (∥ b)", "relative_intensity": 0, "raman_active": true, "kinetic_energy": "O 69%, Si 29%", "motion": "stretches Si–O"}, {"frequency_cm-1": 961, "symmetry": "A1 (∥ c)", "relative_intensity": 100, "raman_active": true, "kinetic_energy": "O 69%, Si 28%", "motion": "stretches Si–O"}, {"frequency_cm-1": 961, "symmetry": "A2", "relative_intensity": null, "raman_active": true, "kinetic_energy": "O 68%, Si 29%", "motion": "stretches Si–O"}, {"frequency_cm-1": 978, "symmetry": "A1 (∥ c)", "relative_intensity": 0, "raman_active": true, "kinetic_energy": "O 81%, Si 17%", "motion": "stretches Si–O"}, {"frequency_cm-1": 986, "symmetry": "B2 (∥ b)", "relative_intensity": 72, "raman_active": true, "kinetic_energy": "O 76%, Si 20%", "motion": "stretches Si–O"}, {"frequency_cm-1": 1006, "symmetry": "A2", "relative_intensity": null, "raman_active": true, "kinetic_energy": "O 78%, Si 18%", "motion": "stretches Si–O"}, {"frequency_cm-1": 1029, "symmetry": "B1 (∥ a)", "relative_intensity": 42, "raman_active": true, "kinetic_energy": "O 78%", "motion": "stretches Si–O"}, {"frequency_cm-1": 1035, "symmetry": "A1 (∥ c)", "relative_intensity": 0, "raman_active": true, "kinetic_energy": "O 77%, Si 20%", "motion": "stretches Si–O"}, {"frequency_cm-1": 1045, "symmetry": "B1 (∥ a)", "relative_intensity": 28, "raman_active": true, "kinetic_energy": "O 77%, Si 16%", "motion": "stretches Si–O"}, {"frequency_cm-1": 1057, "symmetry": "B2 (∥ b)", "relative_intensity": 32, "raman_active": true, "kinetic_energy": "O 87%", "motion": "stretches Si–O"}, {"frequency_cm-1": 1061, "symmetry": "A1 (∥ c)", "relative_intensity": 0, "raman_active": true, "kinetic_energy": "O 87%", "motion": "stretches Si–O"}, {"frequency_cm-1": 1070, "symmetry": "A2", "relative_intensity": null, "raman_active": true, "kinetic_energy": "O 84%", "motion": "stretches Si–O"}, {"frequency_cm-1": 1117, "symmetry": "A2", "relative_intensity": null, "raman_active": true, "kinetic_energy": "O 73%, Si 24%", "motion": "stretches Si–O"}, {"frequency_cm-1": 1124, "symmetry": "B2 (∥ b)", "relative_intensity": 0, "raman_active": true, "kinetic_energy": "O 75%, Si 21%", "motion": "stretches Si–O"}, {"frequency_cm-1": 1127, "symmetry": "B1 (∥ a)", "relative_intensity": 23, "raman_active": true, "kinetic_energy": "O 78%, Si 19%", "motion": "stretches Si–O"}]}, "ground_state": {"method": "r²SCAN", "program": "dft", "energy_above_hull_meV_per_atom": 0, "magnetic_order": "none"}, "notes_on_the_results": {"notes": ["The Born charges, as means over directions and each element's atoms, are 1.33 for Cs, 2.72 for Al, 3.09 for Si and −1.78 for O. A line's dipole needn't follow from the mean Born charges, since their principal values run from −2.86 to −1.21 for O."]}, "run_times": {"this_property": ["r²SCAN DFPT Γ-point phonons, permittivity and Born charges with their ground state (28 atoms, 24 k-points, further k-points of its own for the field's response): 72 s on 16 vCPUs (AMD EPYC)."]}}